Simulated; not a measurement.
{"formula": "RbMnVI6", "space_group": "C2", "property": "magnetocrystalline anisotropy and orbital moments", "method": {"name": "r²SCAN with spin–orbit coupling, by second variation with a local stand-in for r²SCAN's exchange–correlation kernel in the spins' response", "program": "dft", "known_error": "On insulators with first-row d³ or high-spin d⁵ ions in our tests, it missed the measured anisotropy by up to 0.35 meV per magnetic atom."}, "notes": ["These values belong to the calculated collinear order, which may well not be the real one, and another order would have others.", "The finest k-mesh has 1,000 points, with 201 empty bands and a smearing of 0.1 eV.", "An element's sites are numbered as they come in the structure.", "The remaining notes are on the crystal's structure and ground state.", "In our tests on five chlorides and bromides, the gap in r²SCAN with a U was up to 1.5 eV too narrow.", "With spin–orbit coupling a gap in r²SCAN+U+rVV10 is usually too narrow, so it needn't be nearer the real one than the gap without.", "r²SCAN+U+rVV10 can choose the wrong magnetic order, or give one to a crystal that really has none.", "With a U, an order of the d orbitals can distort a crystal far more than it really does."], "caution": "Some of these results are doubtful; see the notes after them.", "structure": {"cell": {"a": 7.357, "b": 12.707, "c": 7.911, "beta": 90.6}, "sites": [["Rb", "2a", 0, 0, 0], ["Mn", "2b", 0, 0.3317, 0.5], ["V", "2b", 0, 0.6687, 0.5], ["I", "4c", 0.1277, 0.5051, 0.7067], ["I", "4c", 0.1767, 0.8118, 0.7061], ["I", "4c", 0.1929, 0.1807, 0.706]], "relaxed_in": "r²SCAN+U+rVV10 (U = 1.7 eV on Mn and 1 eV on V)", "starting_structure": "a calculated one from the Alexandria database"}, "values": {"anisotropy_constant_MJ_per_m3": null}, "ground_state": {"method": "r²SCAN+U+rVV10", "program": "dft", "energy_above_hull_meV_per_atom": 54, "magnetic_order": "ferromagnetic", "kind_of_order_is_decided_in_this_method": false}, "notes_on_the_results": {"notes": ["None of the figures below is given as a value, since r²SCAN loses the gap that the crystal has in its ground state.", "Spin–orbit coupling is added to the collinear state by second variation. In r²SCAN the spin moments within atomic spheres are Mn 4.52, V 2.12 μB. This calculation leaves out the U, so its moments and gap differ from the ground state's. The net spin moment gives μ₀M = 0.22 T. The magnetic atoms are taken to be those of Mn and V.", "The easiest direction comes out as [0.23 0 1]. Spins along b cost 0.213 meV per magnetic atom more, and along [1 0 −0.19], the hardest, 1.325. The barrier between the first two is K = 0.184 MJ/m³, to within about 0.236 from the k-points and their smearing.", "Orbital moments within atomic spheres, in second variation, with the spins along [0.23 0 1] and then along b, and positive where parallel to the atom's spin: Mn 0.033 and 0.026; V −0.105 and −0.013; I1 0.014 and 0.020; I2 0.019 and 0.013 μB.", "The remaining notes are on the crystal's structure and ground state.", "The crystal's relaxation began in space group P312 with 9 atoms in the primitive cell, and didn't keep that symmetry.", "The magnetic order is undecided, since the lowest states are too close to rank with confidence."]}, "run_times": {"this_property": ["r²SCAN single point with force-theorem magnetic anisotropy (9 atoms, 45 k-points, spin-polarised): 8.0 min on 4 vCPUs (Intel Xeon).", "r²SCAN single point with force-theorem magnetic anisotropy, 2 runs (9 atoms, 5×5×5 k-mesh, spin-polarised): 3.9 min and 18 min (10×10×10 k-mesh for the non-self-consistent bands) on 16 vCPUs (Intel Xeon).", "pymatgen, Ewald sums of magnetic dipoles: 1 s on 4 vCPUs (AMD EPYC).", "Together these used 6.5 vCPU-hours."]}}